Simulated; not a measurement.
{"formula": "TbPd2Ge", "space_group": "Pnma", "property": "Bader charges", "method": {"name": "r²SCAN, with Bader's analysis of the density", "program": "our DFT code", "known_error": "In our tests on ten compounds of lanthanides with 4f in the core, our DFT code's charge on the lanthanide was 0.03 to 0.08 e higher than VASP's, and no other element's differed by more."}, "notes": ["A Bader charge is not an oxidation state: in a salt it's usually smaller, and in an alloy it also counts how the atoms share the space.", "Our own script averages the atoms' charges, and gives any maximum of the density on a bond between two like atoms of a non-metal or metalloid to those atoms.", "Electrons between the atoms, as in an electride, count as an atom's unless the density has a maximum there.", "The remaining notes are on the crystal's structure and ground state.", "Tb is calculated as trivalent, with its 4f electrons held in the core, so their moment and levels are left out. Its PAW file is pslibrary's, regenerated with an added f projector that was set by agreement with VASP."], "structure": {"cell": {"a": 7.395, "b": 7.06, "c": 5.59}, "sites": [["Tb", "4c", 0.0293, 0.25, 0.1471], ["Pd", "8d", 0.1812, 0.0515, 0.587], ["Ge", "4c", 0.3791, 0.25, 0.8539]], "relaxed_in": "r²SCAN", "starting_structure": "a calculated one from the Materials Project"}, "values": {"mean_charges_e": {"Tb": 1.65, "Pd": -0.75, "Ge": -0.16}, "mean_basin_volumes_Å3": {"Tb": 16.6, "Pd": 20.0, "Ge": 16.4}}, "ground_state": {"method": "r²SCAN", "program": "our DFT code", "energy_above_hull_meV_per_atom": 0, "magnetic_order_without_4f_moments": "none"}, "run_times": {"this_property": ["Our DFT code, r²SCAN single point with Bader charges (16 atoms, 300 k-points): 26 s on 16 vCPUs (AMD EPYC)."]}}